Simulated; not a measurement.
{"property": "adsorption energy", "adsorbate": "Ti(OMe)4", "adsorbate_name": "tetramethoxotitanium", "adsorbate_formula": "C4H12O4Ti", "surface": "bare RuAl(110)", "series": ["Adsorption of compounds of Ti on bare RuAl(110), changing the ligands", "Adsorption of Ti(OMe)4 on bare silicides and aluminides, changing the compound"], "definition": "The energy of the slab with one adsorbate, less those of the relaxed clean slab and the free adsorbate, so that a negative one means binding. It has no zero-point, thermal or spin–orbit term.", "method": "Plane-wave PAW DFT, with a dipole correction and Gaussian smearing of 0.2 eV, extrapolated to none. r²SCAN+rVV10 relaxed the slabs at a cutoff of 570 eV with a shifted 2×2 mesh, and their energies are single points with a Γ-centred 3×3 mesh. rev-vdW-DF2 and vdW-DF2 each relaxed the lowest structure and its references again, with no search of its own (so a looser form may be lower in it) and with the slab scaled to its own lattice, at 510 eV (570 for vdW-DF2). The free adsorbate is in a box, at Γ with 0.01 eV of smearing, relaxed from a conformer that the learned potential OrbMol chose. The DFT code's cutoffs are the middle of a smooth edge, and its single points have its search for lower electronic states. The slab's runs have no spin, though r²SCAN+rVV10 would lower the clean one's free energy at this smearing by 0.04 eV by making it magnetic, which is probably an artefact.", "slab": "The slab was cut from the bulk crystal, with 4 atomic layers. The lowest 2 are held at the bulk's places. Its cell has 32 Ru and 32 Al, and one adsorbate on one side, which is 1.00 per nm².", "search": "The learned potential PET-MAD with D3 and another learned potential proposed poses from 240 starts and 48 further moves. DFT took a few steps in 10 trials, and went on to relax 4. The search was for the whole molecule, and didn't look for its reactions, whose products may lie much lower. Starts were put in contact, so a barrier may lie between the gas and a structure here.", "known_errors": "Against 16 measured energies of NH₃ and small organic molecules on Cu, Ag, Au and Pt, r²SCAN+rVV10 failed our check. It missed them by 0.22 eV on average (31% of their mean), always binding too strongly, and changes between like cases by 0.22 eV (42%). The other methods' errors in the energies were 11% in rev-vdW-DF2, 34% in vdW-DF2 and 55% in RPBE (4 cases). None of those adsorbates had Ti. Against the RPA on its own structures, on Cu, Ru, Mo and TiN, r²SCAN+rVV10 bound molecules more strongly by 0.42 eV on average (44%, in 38 cases), and atoms and radicals by 0.45 eV (12%, in 17). rev-vdW-DF2 did so by 21% and 13%. In 70 random cases, two searches that were at least as thorough as this one differed by over 0.05 eV in five (by up to 1.2 eV, or about 50%), and in a sixth only one of them found a minimum with the molecule whole. So a lower structure is missed in a few per cent or more. In 25 cases, 1.3 to 2 times the area moved the energy by 0.02 eV on average (1%), and 0.19 at most. On ten metallic faces two more held layers moved CO's and O's energies by 0.06 eV on average (2%), and by 0.13 at most.", "notes": ["The energies count from a single molecule, but its vapour can be largely dimers or larger clusters, from which it would bind less strongly."], "adsorption_energy_eV": {"r²SCAN+rVV10": -2.76, "rev-vdW-DF2": -2.42, "vdW-DF2": -1.63}, "agreement": "The 3 functionals agree on the sign. They span 1.13 eV, or 41% of r²SCAN+rVV10's value.", "log10_of_the_desorption_rate_per_s": {"about": "Only an estimate, which takes the binding energy for the barrier. Its prefactor of 1e16 per second is assumed, and could be off by two or three powers of ten. Each 0.1 eV of error in the energy is about another, and r²SCAN+rVV10 mostly binds too strongly, so the true rate is probably higher, and may lie outside the range. A reaction may come first.", "150 °C": {"r²SCAN+rVV10": -17, "range_over_the_functionals": [-17, -3]}, "300 °C": {"r²SCAN+rVV10": -8, "range_over_the_functionals": [-8, 2]}}, "in_r²SCAN+rVV10": {"geometry": {"about": "A bond here is a distance within 0.4 Å of the sum of two covalent radii, or 0.3 Å with H.", "binding": "Its Ti is bonded to 1 Ru of the surface; 1 of its O is bonded to 1 Ru of the surface; 2 of its O are each bonded to 1 Al of the surface.", "bonds_to_the_surface": {"adsorbate Ti (which had bonds to 4 O) to surface Ru": {"ang": [2.37], "bond_index_ICOBI": [1.02]}, "adsorbate O (which had bonds to 1 C and 1 Ti) to surface Ru": {"ang": [2.12], "bond_index_ICOBI": [0.3]}, "adsorbate O (which had bonds to 1 C and 1 Ti) to surface Al": {"ang": [1.87, 1.9], "bond_index_ICOBI": [0.47, 0.44]}}, "height_of_its_lowest_O_over_the_outermost_Al_and_Ru_ang": 1.98, "its_most_changed_bonds_free_and_adsorbed_ang": {"Ti–O": [[1.804, 2.07], [1.804, 2.069], [1.804, 1.969], [1.804, 1.813]], "C–H": [[1.094, 1.134], [1.094, 1.106], [1.094, 1.091], [1.094, 1.097]], "C–O": [[1.401, 1.423], [1.401, 1.41], [1.401, 1.405], [1.401, 1.398]]}, "largest_move_in_the_slab_but_for_H_ang": {"Al": 0.16}, "shortest_distance_to_its_periodic_images_ang": 3.97}, "parts_of_the_energy_eV": {"straining_the_slab": 0.33, "straining_the_adsorbate": 3.21, "between_its_periodic_images_without_the_slab": -0.02, "joining_the_two_in_those_shapes": -6.28}, "rVV10's_term_within_the_whole_eV": -0.88, "bader_charges_e": {"net_on_the_adsorbate's_atoms": -0.86, "at_its_closest_bonds_before_and_after": {"adsorbate Ti (which had bonds to 4 O)": [2.26, 1.96], "surface Ru": [-1.84, -1.96], "adsorbate O (which had bonds to 1 C and 1 Ti)": [-1.17, -1.16], "surface Al": [1.72, 2.07]}}, "dipole_of_the_free_adsorbate_debye": 0.04, "work_function_clean_and_covered_eV": [4.82, 3.85], "d_band_centre_of_the_clean_site_from_the_fermi_level_eV": {"Ru": -0.92}, "other_relaxed_structures": [{"binding": "Its Ti is bonded to 1 Ru of the surface; 1 of its O is bonded to 1 Ru of the surface; 2 of its O are each bonded to 1 Al of the surface.", "closest_bonds": ["adsorbate Ti (which had bonds to 4 O) to surface Ru, 2.41 Å", "adsorbate O (which had bonds to 1 C and 1 Ti) to surface Ru, 2.10 Å"], "energy_from_the_same_zero_eV": -2.72}, {"binding": "Its Ti is bonded to 1 Al and 2 Ru of the surface; 2 of its O are each bonded to 1 Ru of the surface; 1 of its O is bonded to 1 Al of the surface.", "closest_bonds": ["adsorbate Ti (which had bonds to 4 O) to surface Ru, 2.59 Å", "adsorbate Ti (which had bonds to 4 O) to surface Ru, 2.62 Å"], "energy_from_the_same_zero_eV": -2.57}], "structure": {"about": "In Å, from the slab's nearest atom, with z along the outward normal.", "cell_ang": [[11.907, 0.0, 0.0], [-5.954, 8.42, 0.0], [0.0, 0.0, 30.0]], "adsorbate": ["Ti -0.55 2.13 1.90", "C 0.46 -0.62 2.83", "O -0.30 0.08 1.84", "H 0.54 -1.67 2.54", "H 1.46 -0.19 2.92", "H -0.06 -0.55 3.79", "C -3.23 2.05 3.38", "O -1.85 2.20 3.16", "H -3.57 2.73 4.16", "H -3.45 1.02 3.68", "H -3.80 2.26 2.45", "C 2.30 2.74 2.91", "O 1.41 2.10 2.02", "H 2.26 3.83 2.78", "H 3.32 2.40 2.71", "H 2.02 2.50 3.94", "C -0.90 5.21 2.52", "O -0.19 4.17 1.89", "H -0.21 5.99 2.86", "H -1.50 4.83 3.34", "H -1.64 5.70 1.81"], "nearest_atoms_of_the_slab": ["Al 0.00 0.00 0.00", "Al 0.03 4.28 0.01", "Ru -1.45 6.43 -0.12", "Ru 1.56 2.13 -0.09", "Ru -1.53 2.14 -0.26", "Ru -4.33 2.12 -0.13", "Al -2.97 4.30 -0.18", "Ru 1.49 -2.09 -0.18", "Al 3.03 4.21 -0.17", "Ru 4.53 2.12 -0.15", "Ru -1.43 -2.17 -0.17", "Al -2.95 -0.04 -0.15", "Al 3.02 0.03 -0.16", "Ru 1.55 6.35 -0.17", "Al 0.08 -4.25 -0.14", "Al 0.08 8.48 -0.14"]}}, "as_the_other_functionals_relaxed_it": {"rev-vdW-DF2": {"lattice_longer_by_percent": 0.5, "bond_from_its_Ti_to_Ru_ang": 2.4}, "vdW-DF2": {"lattice_longer_by_percent": 2.7, "binding": "Its Ti is bonded to 1 Ru of the surface; 2 of its O are each bonded to 1 Al of the surface; 1 of its O is bonded to 1 Ru of the surface.", "bond_from_its_Ti_to_Ru_ang": 2.47}}, "orbital_levels_from_the_vacuum_eV": {"about": "An empty level within 1.2 eV of the vacuum is left out.", "r²SCAN+rVV10": {"free_adsorbate": {"highest_filled": -6.44, "lowest_empty": -1.54}}}, "runs_below": "They are those on the slab with its adsorbate, and any that ran out of memory. The references' had like inputs, and are left out with their warnings. The first steps were stopped after six on purpose, which the DFT code can call a failure.", "run_times": ["run in the DFT code that needed more memory: 54 s on 8 vCPUs (AMD EPYC).", "relaxations with a learned potential, and not DFT (85 atoms): 40 s on one shared H100.", "search for poses with the learned potential PET-MAD-S 1.6.0 and D3 (85 atoms): 947 s on 16 vCPUs (AMD EPYC).", "r²SCAN+rVV10 first steps from several poses in the DFT code, 3 runs (85 atoms): 515 to 654 s each on 8 vCPUs (AMD EPYC, Intel Xeon).", "r²SCAN+rVV10 relaxation, 4 runs (85 atoms): 147 to 595 s each on 8 vCPUs (AMD EPYC, Intel Xeon).", "r²SCAN+rVV10 single point, 3 runs (85 atoms): 421 to 761 s each on 8 vCPUs (AMD EPYC, Intel Xeon).", "rev-vdW-DF2 relaxation (85 atoms): 525 s on 8 vCPUs (Intel Xeon).", "rev-vdW-DF2 single point (85 atoms): 94 s on 8 vCPUs (Intel Xeon).", "vdW-DF2 relaxation (85 atoms): 535 s on 8 vCPUs (AMD EPYC).", "vdW-DF2 single point (85 atoms): 85 s on 8 vCPUs (AMD EPYC)."]}